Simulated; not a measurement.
{"title": "Co-reactant's ligand exchange, on α-cristobalite SiO₂(101) with 4.9 single silanols per nm²: first Al(OMe)₃ monomer binds at O–H and loses OMe as MeOH; and in this step H₂O replaces the grafted group's OMe with OH, releasing MeOH", "sort": "co-reactant's ligand exchange", "process": "Steps of this sort occur in a co-reactant's half-cycle of atomic layer deposition. These molecules and this surface are one of many combinations that were calculated for comparison, and need not be a working process.", "equation": "O–Al(OMe)₂* + H₂O → O–Al(OH)(OMe)* + MeOH", "notation": "A star marks what is bound to the surface. The atoms before a grafted atom count the surface's hydrogens that its ligands have taken, and it may be bonded to more. OMe is methoxo.", "surface": "α-cristobalite SiO₂(101) with 4.9 single silanols per nm², carrying the product of O–H* + Al(OMe)₃ → O–Al(OMe)₂* + MeOH. Its Al atom is bonded to one O and one OH of the face's own", "molecules": ["Al(OMe)₃, trimethoxoaluminium", "H₂O, water", "MeOH, methanol"], "series": [{"series": "on several surfaces: first Al(OMe)₃ monomer binds at X–H and loses OMe as MeOH; and in this step H₂O replaces the grafted group's OMe with OH, releasing MeOH", "what_changes": "the surface", "here": "α-cristobalite SiO₂(101) with 4.9 single silanols per nm²"}, {"series": "on α-cristobalite SiO₂(101) with 4.9 single silanols per nm²: first M(OMe)₃ binds at O–H and loses OMe as MeOH; and in this step H₂O replaces the grafted group's OMe with OH, releasing MeOH", "what_changes": "the central atom M", "here": "Al"}, {"series": "on α-cristobalite SiO₂(101) with 4.9 single silanols per nm²: first AlL₃ binds at O–H and loses L as HL; and in this step H₂O replaces the grafted group's L with OH, releasing HL", "what_changes": "the ligand L", "here": "OMe"}, {"series": "on α-cristobalite SiO₂(101) with 4.9 single silanols per nm²: first Al(OMe)₃ monomer binds at O–H and loses OMe as MeOH; and in this step H₂O replaces the grafted group's OMe with OH, releasing MeOH, with or without a helper, whose own adsorption counts in energies from the gas", "what_changes": "the helping molecule", "here": "none"}], "method": {"slab": "The slab was cut from the bulk crystal, with two sheets of tetrahedra. Its lowest layers are held at the bulk's places, and their cut bonds are capped with H. Its top was annealed with the learned potential PET-MAD-S 1.6, and r²SCAN+rVV10 then chose among several forms. The cell has r²SCAN+rVV10's own lattice constants. For this record DFT relaxed all but the 40 held atoms of the slab's 122 (AlSi₃₂C₂H₂₁O₆₆), in a periodic cell of 12.86 by 12.86 Å at 99° (1.63 nm²) that is 25 Å high. Any DFT that went into making the slab beforehand, as for its lattice constants, was done in our DFT code, another plane-wave PAW code.", "dft": "Plane-wave PAW DFT in VASP 6.6.1, with a cutoff of 500 eV, the Γ point alone, Gaussian smearing of 0.01 eV and a dipole correction. Each gas is one molecule in a box, at the same cutoff. The PAW datasets are VASP's Al, C_GW_new, H_GW, O_GW_new and Si, whose projectors are applied in real space on slabs. Structures were converged on r²SCAN+rVV10's own forces, to 0.03 eV/Å unless a doubt says otherwise, by our optimiser, in which a learned potential only chooses the next point. Each energy is then a single point from a fresh start, with its total moment held at a whole number. Where a closed shell on a slab had orbitals that polarise easily, or a narrow gap, a start with opposed moments was tried too, and a triplet if that won, if the gap was narrow or, in r²SCAN+rVV10, if one atom had filled and empty levels close together. A molecule with a small gap was tried at other total moments. Other methods began from r²SCAN+rVV10's moments, and on a slab kept an open shell's total. The lowest state is given, and that search can miss a lower one. The values in HSE06-D3(BJ), rev-vdW-DF2 and RPBE are such single points on r²SCAN+rVV10's structures, and not those methods' own minima or saddles. RPBE has no dispersion term, so can put a state that dispersion binds, as it does a large adsorbed molecule, far too high. Short launches in RPBE start each run, seed its spins, and print the charges of r²SCAN+rVV10's orbitals, which they then hold still. Their energies and forces, of which VASP can warn, aren't used.", "search": "Paths were searched with the potential PET-MAD (PET-MAD-S 1.6, learned from r²SCAN without spin), with D3(BJ) added. From 6 choices of reacting atoms it relaxed 223 poses with the bonds half made, tried to climb from 32 of them to saddles, and drove the bonds from 20 other starts, and found 38 paths, repeats included. The choices were of these sorts: at the grafted Al, with the molecule's hydrogen going straight to the OMe; at the grafted Al, with the molecule's proton passed on by an OH bonded to one Si; at the grafted Al, with the molecule's proton passed on by an OH bonded to one Al and one Si. A second learned potential made 167 further searches for saddles and relaxed 200 poses of the adsorbed gas. 9 of the lowest paths were then tried in DFT. The record gives one that runs downhill from the gas if there is one, and otherwise the lowest, preferring those without side reactions. Each saddle has a negative curvature in DFT, and was followed down on both sides. A lower path, or another reaction altogether, may exist. Any barrier between the gas and the path's start wasn't searched for in DFT.", "clusters": "A value “on a cluster” is the slab's in HSE06-D3(BJ), plus the named method's less HSE06-D3(BJ)'s on CH11AlO5Si, which is cut from each structure around the reacting atoms, with H on its 5 cut bonds. A gas is its own cluster. Those runs are PySCF's, all-electron and scalar-relativistic (X2C), with density fitting and no counterpoise correction. The functionals are in x2c-TZVPPall with added diffuse functions, and the VV10 and rVV10 terms are evaluated on densities that were converged without them. CCSD(T) is on restricted Hartree–Fock orbitals in x2c-TZVPPall, with a frozen core, and without the empty natural orbitals that MP2 and HSE06 hardly fill. MP2 adds those orbitals and the step to x2c-QZVPPall with diffuse functions, without extrapolating. Whatever the cluster leaves out, such as most of a molecule's binding by dispersion, stays the hybrid's. As a test of the cut, the change from r²SCAN+rVV10 to HSE06-D3(BJ) in the barrier differs by 0.05 eV between cluster and slab, or 14% of that value. In six other cases, ωB97M-V's values on a cluster lay a mean 0.07 eV (6%) from its values on the whole slab in our DFT code, mostly binding more, and 0.19 eV (25%) for one adsorption.", "zero_point_terms": "They are harmonic, from the vibrations of 14 atoms at and around the reacting bonds, with all the others held. Each is for r²SCAN+rVV10's own states, and needn't suit a method whose value is between others. DFT's are from central differences of 0.03 Å, which soften the turning of an X–H, so that a free H₂'s or HF's reads up to about 200i cm⁻¹. "}, "known_errors": ["This sort of step missed our check against measurements. Against 4 measured apparent activation energies, of silanes with silica's OH and of water with Al–CH₃, with zero-point terms added, r²SCAN+rVV10 was off by 0.27 eV on average (31% of their mean size), and too low in 2. On the same structures the error was 0.26 eV (30%) in HSE06-D3(BJ), 0.28 eV (33%) in rev-vdW-DF2, 0.48 eV (56%) in RPBE. Of 5 differences over 0.3 eV between those cases, r²SCAN+rVV10 had the right sign in 3, and was off by 0.45 eV (55%) on average. One reference was measured in supercritical CO₂, and one is our slope through two measured rates. No barrier of a metal precursor, or on a nitride, was checked. As a rough test of energies, one molecule's ligand exchanges in r²SCAN+rVV10 released this share of a whole cycle's measured heat, which includes the film's condensation: 72% for Al₂O₃. These checks, and any counts of repeated searches, are from calculations in our DFT code, another code. On our DFT code's structures for 81 cases, VASP's barriers and energies differed from that code's by a mean 0.016 eV in r²SCAN+rVV10 (1.4% of their mean size), by 0.009 eV or less in HSE06-D3(BJ) and RPBE (under 1%), and by 0.031 eV in rev-vdW-DF2 (3%). In the 38 quickest of 64 cases that were repeated whole, r²SCAN+rVV10's values differed by a median 0.013 eV (1%). But three of those searches ended with another path or site, and had values up to fourfold, or 1.5 eV, apart.", "In 97 random steps of this kind, searched with one potential, a second search with twice the tries found a path more than 0.1 eV lower, or one with no barrier, in 16, where barriers averaged 0.9 eV. Three slower ones hadn't ended, and neither search can find a mechanism that wasn't among its routes.", "In our DFT code, a finer k-mesh moved barriers and reaction energies by under 0.01 eV on average (under 1%), and by 0.17 eV at most.", "Energies are electronic ones, extrapolated to no smearing, with no zero-point, thermal or entropy terms and no spin–orbit coupling. They hold for this slab and coverage, and the slab's size wasn't varied for this case."], "doubts": ["Some of these results are doubtful; see the notes after them."], "reacting_bonds": {"site_and_mechanism": "at the grafted Al, with the molecule's proton passed on by an OH bonded to one Al and one Si", "bonds_to_form": ["Al112–O123", "H124–O104", "H108–O114"], "bonds_to_break": ["O123–H124", "O104–H108"], "bonds_free_to_break_or_stay": ["Al112–O114"]}, "outcome": "One saddle was found on the path. The path's largest rise is from the adsorbed complex to the products apart.", "values": [{"quantity": "barrier", "definition": "The energy of the saddle less that of the adsorbed complex. The path itself starts 0.17 eV above the latter, and no barrier between those two was calculated.", "eV": {"r²SCAN+rVV10": 0.36, "CCSD(T) on a cluster": 0.44, "HSE06-D3(BJ)": 0.36, "rev-vdW-DF2": 0.36, "RPBE": 0.24, "ωB97M-V on a cluster": 0.44}, "agreement": "The slab's 3 methods with dispersion span 0.00 eV, or 0% of r²SCAN+rVV10's value.", "zero_point_term_to_add_eV": {"r²SCAN+rVV10": -0.09}}, {"quantity": "saddle's energy from the gas", "definition": "The energy of the saddle less that of the reactants apart. It's negative where the saddle lies below the gas's level.", "eV": {"r²SCAN+rVV10": -0.72, "CCSD(T) on a cluster": -0.46, "HSE06-D3(BJ)": -0.62, "rev-vdW-DF2": -0.64, "RPBE": -0.34, "ωB97M-V on a cluster": -0.48}, "agreement": "The slab's 3 methods with dispersion agree on the sign, and span 0.10 eV, or 14% of r²SCAN+rVV10's value. RPBE, without dispersion, has the same sign as r²SCAN+rVV10.", "zero_point_term_to_add_eV": {"r²SCAN+rVV10": -0.01}}, {"quantity": "reverse barrier", "definition": "The energy of the saddle less that of the path's end.", "eV": {"r²SCAN+rVV10": 0.1, "CCSD(T) on a cluster": 0.23, "HSE06-D3(BJ)": 0.13, "rev-vdW-DF2": 0.08, "RPBE": 0.12, "ωB97M-V on a cluster": 0.22}, "agreement": "The slab's 3 methods with dispersion span 0.05 eV.", "zero_point_term_to_add_eV": {"r²SCAN+rVV10": -0.14}}, {"quantity": "largest rise", "definition": "Each method's own largest rise from one state to a later one, between the reactants and the products, among the states that it calculated. In r²SCAN+rVV10 it's from the adsorbed complex to the products apart.", "eV": {"r²SCAN+rVV10": 2.2, "CCSD(T) on a cluster": 2.03, "HSE06-D3(BJ)": 2.03, "rev-vdW-DF2": 2.04, "RPBE": 1.28, "ωB97M-V on a cluster": 2.03}, "agreement": "The slab's 3 methods with dispersion span 0.17 eV, or 8% of r²SCAN+rVV10's value.", "zero_point_term_to_add_eV": {"r²SCAN+rVV10": -0.04}}, {"quantity": "adsorption energy", "definition": "The energy of the adsorbed complex less that of the reactants apart. It's negative where the gas binds, before it reacts. Only places near the reacting sites were searched.", "eV": {"r²SCAN+rVV10": -1.08, "CCSD(T) on a cluster": -0.9, "HSE06-D3(BJ)": -0.98, "rev-vdW-DF2": -1.0, "RPBE": -0.58, "ωB97M-V on a cluster": -0.92}, "agreement": "The slab's 3 methods with dispersion agree on the sign, and span 0.10 eV, or 9% of r²SCAN+rVV10's value. RPBE, without dispersion, has the same sign as r²SCAN+rVV10.", "zero_point_term_to_add_eV": {"r²SCAN+rVV10": 0.08}}, {"quantity": "reaction energy", "definition": "The energy of the products apart less that of the reactants apart. It's negative where the step releases energy. The surface after was relaxed from this path's end, and may not be in its lowest form.", "eV": {"r²SCAN+rVV10": 1.12, "CCSD(T) on a cluster": 1.14, "HSE06-D3(BJ)": 1.05, "rev-vdW-DF2": 1.04, "RPBE": 0.7, "ωB97M-V on a cluster": 1.11}, "agreement": "The slab's 3 methods with dispersion agree on the sign, and span 0.08 eV, or 7% of r²SCAN+rVV10's value. RPBE, without dispersion, has the same sign as r²SCAN+rVV10.", "zero_point_term_to_add_eV": {"r²SCAN+rVV10": 0.04}}, {"quantity": "reaction energy to the lowest product found", "definition": "The same equation's energy, to the lowest product of a separate search over sites and conformers, which a learned potential proposed and DFT relaxed. No path to that product was calculated. This case's series take this value. Its route or site, before it relaxed: at the grafted Al, with the molecule's proton passed on by an OH bonded to one Al and one Si. In it O104 is bonded to H124, Si81 and Al112; Al112 is bonded to O123, O98, O114 and O104; O123 is bonded to H125 and Al112; H124 is bonded to O104.", "eV": {"r²SCAN+rVV10": -0.03, "HSE06-D3(BJ)": 0.0, "rev-vdW-DF2": 0.0, "RPBE": -0.08}, "agreement": "The slab's 3 methods with dispersion span 0.03 eV."}, {"quantity": "reaction energy before anything leaves", "definition": "The energy of the path's end less that of the reactants apart.", "eV": {"r²SCAN+rVV10": -0.82, "CCSD(T) on a cluster": -0.69, "HSE06-D3(BJ)": -0.75, "rev-vdW-DF2": -0.72, "RPBE": -0.46, "ωB97M-V on a cluster": -0.7}, "agreement": "The slab's 3 methods with dispersion agree on the sign, and span 0.10 eV, or 12% of r²SCAN+rVV10's value. RPBE, without dispersion, has the same sign as r²SCAN+rVV10.", "zero_point_term_to_add_eV": {"r²SCAN+rVV10": 0.13}}, {"quantity": "desorption energy of what leaves", "definition": "The energy of the products apart less that of the path's end. It includes the surface's relaxation afterwards, and no barrier to it was searched for.", "eV": {"r²SCAN+rVV10": 1.94, "CCSD(T) on a cluster": 1.82, "HSE06-D3(BJ)": 1.8, "rev-vdW-DF2": 1.76, "RPBE": 1.16, "ωB97M-V on a cluster": 1.81}, "agreement": "The slab's 3 methods with dispersion agree on the sign, and span 0.18 eV, or 9% of r²SCAN+rVV10's value. RPBE, without dispersion, has the same sign as r²SCAN+rVV10.", "zero_point_term_to_add_eV": {"r²SCAN+rVV10": -0.09}}], "rate_constants": {"about": "log₁₀ of rates in s⁻¹ over one saddle at one site, by harmonic transition-state theory. Each takes its method's energies, and r²SCAN+rVV10's quantum vibrations of the atoms that the zero-point terms cover, with those under 50 cm⁻¹ raised to that. The spread is that of the methods with dispersion. It isn't the whole error, since tunnelling, other paths, anharmonic motion and the other atoms' entropy are left out. None is given where a barrier is too low for the theory, or from a molecule that the method binds by under 3kT. They haven't been checked against measurements, and aren't rates of growth or etching.", "tables": [{"of": "From the gas over the saddle. It's for a free site and an ideal gas at 1 Torr, and holds while adsorbed molecules mostly desorb again. None is given where they would mostly fill the site. The products lie above this saddle, so the whole step can be far slower.", "rates": [{"celsius": 400, "log10_per_second": {"r²SCAN+rVV10": null, "CCSD(T) on a cluster": 4.8, "HSE06-D3(BJ)": null, "rev-vdW-DF2": null, "RPBE": 3.8, "ωB97M-V on a cluster": 4.9}}]}, {"of": "From the adsorbed complex over the saddle. The molecule can desorb instead, so this doesn't rank gases by how readily they react. The products lie above this saddle, so the whole step can be far slower.", "rates": [{"celsius": 100, "log10_per_second": {"r²SCAN+rVV10": 8.3, "CCSD(T) on a cluster": 7.3, "HSE06-D3(BJ)": 8.2, "rev-vdW-DF2": 8.4, "RPBE": 9.9, "ωB97M-V on a cluster": 7.2}, "spread_in_decades": 1.2}, {"celsius": 200, "log10_per_second": {"r²SCAN+rVV10": 9.0, "CCSD(T) on a cluster": 8.2, "HSE06-D3(BJ)": 9.0, "rev-vdW-DF2": 9.1, "RPBE": 10.3, "ωB97M-V on a cluster": 8.2}, "spread_in_decades": 0.9}, {"celsius": 300, "log10_per_second": {"r²SCAN+rVV10": 9.5, "CCSD(T) on a cluster": 8.8, "HSE06-D3(BJ)": 9.5, "rev-vdW-DF2": 9.5, "RPBE": 10.5, "ωB97M-V on a cluster": 8.8}, "spread_in_decades": 0.7}, {"celsius": 400, "log10_per_second": {"r²SCAN+rVV10": 9.8, "CCSD(T) on a cluster": 9.3, "HSE06-D3(BJ)": 9.8, "rev-vdW-DF2": 9.9, "RPBE": 10.7, "ωB97M-V on a cluster": 9.2}, "spread_in_decades": 0.7}]}, {"of": "Backwards from the path's end over the saddle. The molecule can desorb instead, so this doesn't rank gases by how readily they react.", "rates": [{"celsius": 100, "log10_per_second": {"r²SCAN+rVV10": null, "CCSD(T) on a cluster": 11.5, "HSE06-D3(BJ)": null, "rev-vdW-DF2": null, "RPBE": null, "ωB97M-V on a cluster": 11.6}}, {"celsius": 200, "log10_per_second": {"r²SCAN+rVV10": null, "CCSD(T) on a cluster": 11.8, "HSE06-D3(BJ)": null, "rev-vdW-DF2": null, "RPBE": null, "ωB97M-V on a cluster": 11.8}}, {"celsius": 300, "log10_per_second": {"r²SCAN+rVV10": null, "CCSD(T) on a cluster": 12.0, "HSE06-D3(BJ)": null, "rev-vdW-DF2": null, "RPBE": null, "ωB97M-V on a cluster": 12.0}}, {"celsius": 400, "log10_per_second": {"r²SCAN+rVV10": null, "CCSD(T) on a cluster": 12.1, "HSE06-D3(BJ)": null, "rev-vdW-DF2": null, "RPBE": null, "ωB97M-V on a cluster": 12.1}}]}]}, "notes": ["HSE06-D3(BJ)'s exact exchange is on VASP's coarser grid (PRECFOCK = Fast). "], "states": {"about": "All of these are r²SCAN+rVV10's, unless a key names another method. An atom's number is its place in the cell, and a bonded neighbour is any atom within about 1.3 times the sum of the covalent radii, which at a saddle can be a mere contact. Energies count from the surface before the step, with any arriving gas far away. An imaginary wavenumber is from DFT's curvature along a direction that the optimiser's model gave, so its size is roughly a lower limit. Stiff vibrations are the harmonic ones above 1300 cm⁻¹, of the atoms around the reacting bonds alone. A slab's gap and edges are those of the whole thin slab at its k-points, surface states and underside included, so they aren't the material's own. Where a molecule has no bound empty level, its LUMO is a state of its box. The dipole is the whole cell's, and is positive where its positive end is on top. Bader's charges are from VASP's smooth valence density, in basins that critic2 found, and in tests lay up to 0.23 e from those of our DFT code (about 6% of Si's, and 10% of H's). ", "in_order": [{"state": "the surface before the step", "is": "a minimum", "lengths_Å": {"H108–O114": 3.58, "O104–H108": 0.97, "Al112–O114": 1.73}, "stiff_vibrations_per_cm": [1477, 1490, 1493, 2985, 3050, 3078, 3674], "bonded_neighbours_Å": {"O104": "H108 0.97, Si81 1.68, Al112 1.94", "H108": "O104 0.97", "Al112": "O119 1.70, O98 1.72, O114 1.73, O104 1.94", "O114": "C113 1.42, Al112 1.73"}, "bader_charges_e": {"O104": -1.52, "H108": 0.7, "Al112": 2.48, "O114": -1.37}, "gap_eV": {"r²SCAN+rVV10": 4.95, "HSE06-D3(BJ)": 5.99}, "band_edges_from_the_vacuum_eV": {"r²SCAN+rVV10": {"highest_filled": -6.52, "lowest_empty": -1.57}, "HSE06-D3(BJ)": {"highest_filled": -7.38, "lowest_empty": -1.39}}, "dipole_e_Å": -0.04}, {"state": "the arriving gas", "is": "a molecule of H₂O", "lengths_Å": {"O123–H124": 0.96}, "stiff_vibrations_per_cm": [1629, 3778, 3882], "bonded_neighbours_Å": {"O123": "H124 0.96, H125 0.96", "H124": "O123 0.96"}, "bader_charges_e": {"O123": -1.25, "H124": 0.62}, "homo_lumo_gap_eV": {"r²SCAN+rVV10": 7.19, "HSE06-D3(BJ)": 7.95}}, {"state": "the adsorbed complex", "is": "a minimum off the path, the lowest that was found with the gas whole, which may lie at another site", "energy_eV": -1.08, "lengths_Å": {"O123–H124": 0.98, "O123–H108": 1.39, "H124–O119": 2.02}, "bonded_neighbours_Å": {"H108": "O104 1.08", "O119": "C118 1.42, Al112 1.75", "O123": "H125 0.97, H124 0.98", "H124": "O123 0.98"}, "bader_charges_e": {"H108": 0.68, "O119": -1.37, "O123": -1.3, "H124": 0.69, "sum over the atoms from the gas": 0.07}, "gap_eV": {"r²SCAN+rVV10": 5.51, "HSE06-D3(BJ)": 6.55}, "dipole_e_Å": 0.15}, {"state": "the path's start", "is": "a minimum", "energy_eV": -0.91, "lengths_Å": {"Al112–O123": 1.87, "H124–O104": 1.58, "H108–O114": 1.65, "O123–H124": 1.01, "O104–H108": 1.01, "Al112–O114": 1.77}, "other_bonds_since_the_reactants": "O104–Al112 parted"}, {"state": "the saddle", "is": "a saddle", "energy_eV": -0.72, "lengths_Å": {"Al112–O123": 1.79, "H124–O104": 1.24, "H108–O114": 1.14, "O123–H124": 1.17, "O104–H108": 1.3, "Al112–O114": 1.84}, "angles_deg": {"H124–O123–Al112": 105, "O114–Al112–O123": 95, "O123–H124–O104": 161, "H108–O104–H124": 86, "O104–H108–O114": 162, "Al112–O114–H108": 103}, "imaginary_wavenumber_per_cm": 666, "bonded_neighbours_Å": {"O104": "H124 1.24, Si81 1.61", "H108": "O114 1.14", "Al112": "O119 1.69, O98 1.71, O123 1.79, O114 1.84", "O114": "H108 1.14, C113 1.45, Al112 1.84", "O123": "H125 0.97, H124 1.17, Al112 1.79", "H124": "O123 1.17, O104 1.24"}, "bader_charges_e": {"O104": -1.47, "H108": 0.65, "Al112": 2.48, "O114": -1.31, "O123": -1.44, "H124": 0.67}, "gap_eV": {"r²SCAN+rVV10": 5.22, "HSE06-D3(BJ)": 6.25}, "dipole_e_Å": 0.22, "other_bonds_since_the_reactants": "O104–Al112 parted"}, {"state": "the path's end", "is": "a minimum", "energy_eV": -0.82, "lengths_Å": {"Al112–O123": 1.74, "H124–O104": 1.02, "H108–O114": 1.01, "O123–H124": 1.54, "O104–H108": 1.62, "Al112–O114": 1.9}, "bonded_neighbours_Å": {"O104": "H124 1.02, Si81 1.62", "H108": "O114 1.01", "Al112": "O119 1.69, O98 1.72, O123 1.74, O114 1.90", "O114": "H108 1.01, C113 1.46, Al112 1.90", "O123": "H125 0.96, Al112 1.74", "H124": "O104 1.02"}, "bader_charges_e": {"O104": -1.51, "H108": 0.68, "Al112": 2.48, "O114": -1.3, "O123": -1.46, "H124": 0.7}, "gap_eV": {"r²SCAN+rVV10": 5.13, "HSE06-D3(BJ)": 6.15}, "dipole_e_Å": 0.21, "other_bonds_since_the_reactants": "O104–Al112 parted"}, {"state": "the surface after the step", "is": "a minimum", "lengths_Å": {"Al112–O123": 1.68, "H124–O104": 0.98, "O123–H124": 1.7}, "stiff_vibrations_per_cm": [3324, 3567], "bonded_neighbours_Å": {"O104": "H124 0.98, Si81 1.60", "Al112": "O119 1.67, O123 1.68, O98 1.71", "O123": "H125 0.97, Al112 1.68", "H124": "O104 0.98"}, "bader_charges_e": {"O104": -1.52, "Al112": 2.45, "O123": -1.49, "H124": 0.7}, "gap_eV": {"r²SCAN+rVV10": 5.44, "HSE06-D3(BJ)": 6.44}, "band_edges_from_the_vacuum_eV": {"r²SCAN+rVV10": {"highest_filled": -7.33, "lowest_empty": -1.89}, "HSE06-D3(BJ)": {"highest_filled": -8.16, "lowest_empty": -1.72}}, "dipole_e_Å": -0.11, "other_bonds_since_the_reactants": "O104–Al112 parted"}, {"state": "the leaving gas", "is": "a molecule of CH₄O", "lengths_Å": {"H108–O114": 0.96}, "stiff_vibrations_per_cm": [1366, 1466, 1488, 1501, 2983, 3037, 3114, 3799], "bonded_neighbours_Å": {"H108": "O114 0.96", "O114": "H108 0.96, C113 1.42"}, "bader_charges_e": {"H108": 0.62, "O114": -1.18}, "homo_lumo_gap_eV": {"r²SCAN+rVV10": 6.36, "HSE06-D3(BJ)": 7.05}}]}, "structures": {"about": "Positions in Å of the reacting groups and the atoms that hold them, with the vacuum along +z. The slab is periodic in its plane, so two bonded atoms may be printed a cell apart. The minima and saddles are r²SCAN+rVV10's.", "the path's start": "Si81 5.12 12.35 12.81; O98 1.20 11.16 13.81; O104 4.87 11.84 14.34; H108 4.15 12.38 14.80; Al112 1.89 11.14 15.37; C113 2.93 13.30 16.83; O114 2.71 12.70 15.55; H115 3.79 12.85 17.34; H116 2.05 13.19 17.47; H117 3.14 14.37 16.69; O119 0.94 10.64 16.68; O123 3.39 10.02 15.28; H124 4.14 10.54 14.86; H125 3.44 9.13 14.91", "the saddle": "Si81 5.11 12.36 12.84; O98 1.23 11.13 13.86; O104 4.88 11.87 14.36; H108 3.89 12.46 14.97; Al112 2.06 11.00 15.35; C113 3.16 13.23 16.81; O114 2.91 12.63 15.52; H115 4.09 12.84 17.23; H116 2.33 12.99 17.47; H117 3.24 14.31 16.68; O119 1.16 10.73 16.76; O123 3.57 10.06 15.17; H124 4.34 10.80 14.71; H125 3.74 9.18 14.79", "the path's end": "Si81 5.11 12.34 12.82; O98 1.23 11.20 13.82; O104 4.96 11.86 14.36; H108 3.72 12.58 15.11; Al112 1.98 10.97 15.35; C113 3.01 13.21 16.91; O114 2.82 12.65 15.58; H115 3.83 12.69 17.41; H116 2.08 13.06 17.45; H117 3.23 14.28 16.81; O119 0.94 10.84 16.68; O123 3.46 10.05 15.29; H124 4.50 10.99 14.63; H125 3.61 9.17 14.94"}, "notes_on_the_results": {"doubts": ["This path's product lies 1.2 eV above the lowest that was found in r²SCAN+rVV10, so the rise to it is this path's alone, and the step's may be far lower."]}, "run_times": ["search for the lowest product with the learned potential PET-MAD and D3(BJ), 2 runs (125 to 128 atoms): 499 to 650 s each on 16 vCPUs (AMD EPYC, Intel Xeon).", "first guesses at the step's saddles with the learned potential PET-MAD and D3(BJ), 2 runs (125 to 128 atoms): 350 to 544 s each on 16 vCPUs (AMD EPYC, Intel Xeon).", "relaxations with a learned potential, and not DFT, 3 runs (119 to 125 atoms): 29 to 58 s each on one shared H100.", "checks of the proposed structures with the learned potential PET-MAD and D3(BJ), 3 runs (125 to 128 atoms): 54 to 1,040 s each on 8 vCPUs (AMD EPYC, Intel Xeon).", "search for the step's paths with the learned potential PET-MAD and D3(BJ) (125 atoms): 7,871 s on 16 vCPUs (AMD EPYC).", "searches for saddles and their ends with a learned potential, and not DFT, 3 runs (125 atoms): 29 to 217 s each on one shared H100.", "single points of a molecule or a capped cluster in HSE06-D3(BJ), ωB97M-V, r²SCAN+rVV10, in a triple-zeta basis, in PySCF, 7 runs (3 to 19 atoms): 15 to 103 s each on 8 vCPUs (AMD EPYC).", "CCSD(T) of a molecule or a capped cluster in a triple-zeta basis, with MP2 in a quadruple-zeta one, in PySCF, 4 runs (16 to 19 atoms): 311 to 435 s each on 16 vCPUs (AMD EPYC).", "CCSD(T) of a molecule or a capped cluster in a triple-zeta basis, with MP2 in a quadruple-zeta one, in PySCF, 3 runs (3 to 13 atoms): 9 to 93 s each on 8 vCPUs (AMD EPYC)."]}